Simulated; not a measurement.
{"formula": "UPt", "space_group": "Cmcm", "property": "relaxed structure and formation energy", "method": {"name": "r²SCAN", "program": "dft", "known_error": "On compounds of Pa to Cm in our tests, with or without rVV10, it missed over 50 measured formation enthalpies by 0.07 to 0.08 eV per atom and 147 volumes by 2.2% on average. Its competing phases and elements may have used any of our builds. Put on one zero, their energies agreed within 0.13 meV per atom in nine of ten, but about one magnetic run in fifty ended in another state."}, "notes": ["The values with spin–orbit coupling rest on a further run, with no atom moved and the spins started along c. All the others leave it out. With Pa to Cm we haven't tested the coupling's effect on the formation energy against measurement, and it can differ much between functionals and between programs.", "The hull is built from a list of measured and predicted phases of these elements, in the same method. Most of those were relaxed by a learned potential and then loosely by DFT, which in a few left the potential's cell as it was.", "In our tests the cohesive energies of 22 transition metals missed by 0.4 eV per atom on average, and a compound carries its elements' errors in proportion.", "In our tests the cohesive energies of Th to Cm missed by up to 1 eV per atom.", "The states at the Fermi level are averaged over about 0.1 eV.", "The formation energy is relative to α-U and fcc Pt.", "A partly filled 5f shell has several states in r²SCAN, and a calculation can end in one that is up to 0.1 eV per atom above the lowest, with another gap and another ranking of the magnetic orders. In our tests, r²SCAN's volumes for metals with moments on uranium ran from 4% too small to 7% too large. An order of the 5f electrons can distort a crystal far more here than it really does: in our tests it strained a cubic one by 3.5%.", "The moments on uranium are the spins alone, without the orbital moment, which opposes the spin and is usually as large or larger. The real moments on uranium, and their order, may be quite different, and in many such metals they vanish.", "Uranium has no stable isotope, so this crystal is radioactive.", "DFT can miss strong correlation in the 5f bands of uranium, so the real states at the Fermi level may be quite different.", "r²SCAN can give a metal moments that are too large, or that the real one lacks, and can choose the wrong order."], "caution": "Some of these results are doubtful; see the notes after them.", "structure": {"cell": {"a": 3.941, "b": 10.724, "c": 4.334}, "sites": [["U", "4c", 0, 0.1339, 0.25], ["Pt", "4c", 0, 0.4037, 0.25]], "relaxed_in": "r²SCAN", "before_relaxation": {"source": "a calculated one from the Materials Project", "left_out_as_compressed": true, "compared_with": "the relaxed cell, which is over 3% larger"}}, "values": {"formation_energy_eV_per_atom": -0.845, "energy_above_hull_meV_per_atom": 0, "cohesive_energy_eV_per_atom": 6.42, "band_gap_eV": 0.0, "states_at_fermi_level_per_eV_per_atom": 1.17, "unenhanced_sommerfeld_coefficient_mJ_per_K2_per_mol_of_atoms": 2.76, "density_g_per_cm3": 15.7, "volume_Å3_per_atom": 22.9, "magnetic_order": "antiferromagnetic", "kind_of_order_is_decided_in_this_method": true, "net_moment_μB_per_formula_unit": 0.0, "formation_energy_with_spin_orbit_eV_per_atom": -0.844, "band_gap_with_spin_orbit_eV": 0.0, "states_at_fermi_level_with_spin_orbit_per_eV_per_atom": 1.36, "dimensions_of_bonding": 3, "is_polar": false, "nearest_neighbours_Å": {"U–Pt": 2.89}, "neighbours": {"U": "7 Pt (1 at 2.89, 4 at 2.96 and 2 at 3.16 Å) and 2 U at 3.60 Å", "Pt": "7 U (1 at 2.89, 4 at 2.96 and 2 at 3.16 Å) and 2 Pt at 2.99 Å"}, "lowest_mixture_of_other_formulas": [{"formula": "U3Pt4", "space_group": "R-3", "share_of_atoms": 0.875, "formation_energy_eV_per_atom": -0.877, "structure_is_by_analogy": true}, {"formula": "U", "share_of_atoms": 0.125}], "energy_above_that_mixture_meV_per_atom": -78}, "measured": ["Measured on UPt (phase not stated): Sommerfeld coefficient 55 mJ/(K²·mol of atoms) (polycrystal, fit below 10 K with spin-wave term, specific heat).", "Measured on UPt (phase not stated): band gap 0 eV (a metal, no gap).", "Measured: saturation moment per atom 0.113 μB (CrB type).", "Measured: saturation moment per atom 0.1 μB (CrB type, approximate, magnetization).", "Measured: volume 21.93 Å³/atom (diffraction)."], "notes_on_the_results": {"notes": ["DFT reaches this structure both by itself and after a learned potential has taken the relaxation's first steps. No distortion of lower symmetry was looked for, except any that an order of spins or orbitals brings, so the crystal may be unstable against one.", "The crystal's relaxation began in space group P2_1 with 16 atoms in the primitive cell, and ended within 0.03 Å of the higher symmetry of space group Cmcm.", "Another structure of this formula, one from OQMD in space group Fd-3m, lies 24 meV per atom above the crystal.", "The relaxed crystal is itself among the listed phases, one from the Materials Project, and the Materials Project or the COD lists a sample in that entry's space group, which needn't be the relaxed crystal's.", "Spin–orbit coupling's change in the states at the Fermi level is so large that it may come from a sharp peak in the density of states, and is then unreliable."]}, "run_times": {"relaxation_and_ground_state": ["r²SCAN single point, 3 runs (16 atoms): from 21 s (96 k-points, light settings) to 94 s (36 k-points, spin-polarised) on 4 vCPUs (AMD EPYC), summing to 3.1 min.", "r²SCAN single point, 24 runs (spin-polarised): from 10 s (16 atoms, 96 k-points, light settings) to 1.7 min (32 atoms, 48 k-points, light settings) on 16 vCPUs, summing to 14 min.", "r²SCAN relaxation, with its SCF unconverged, 3 runs (16 atoms, spin-polarised): from 8.9 min (120 k-points) to 56 min (100 k-points, 10 steps) on 16 vCPUs (AMD EPYC), summing to 78 min.", "r²SCAN relaxation, 2 runs (16 atoms, spin-polarised): 67 min (120 k-points, 13 steps) and 2.5 h (100 k-points, 18 steps) on 32 vCPUs.", "r²SCAN relaxation, 8 runs (16 atoms, spin-polarised): from 2.6 min (48 k-points, 2 steps) to 53 min (100 k-points, 16 steps) on 16 vCPUs, summing to 3.8 h.", "r²SCAN single point, 3 runs (spin-polarised, light settings): from 2.0 min (16 atoms, 96 k-points) to 9.4 min (64 atoms, 24 k-points) on 16 vCPUs, summing to 15 min.", "r²SCAN single point with band energies (8 atoms, 528 k-points, bands at 390 k-points, spin-polarised): 37 s on 16 vCPUs (AMD EPYC).", "r²SCAN single point with density of states (8 atoms, 112 k-points, 896-point k-mesh for the density of states, spin-polarised): 19 s on 16 vCPUs (AMD EPYC).", "r²SCAN+SOC single point with density of states (8 atoms, 112 k-points, 896-point k-mesh for the density of states): 2.8 min on 16 vCPUs (Intel Xeon).", "Together these used 208 vCPU-hours."]}}